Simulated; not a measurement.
{"material": "amorphous Ge₂₉Se₆₆S₅", "family": "selector and phase-change alloys", "design": {"base": "Se", "second": "Ge", "second_percent": 29, "third": "S", "third_percent": 5, "fourth": null, "fourth_percent": 0}, "nominal_atomic_percent": {"Ge": 29.0, "S": 5.0, "Se": 66.0}, "method": "One cell of this glass, which learned potentials quenched from the melt and DFT then relaxed. One cell's values scatter about the glass's. The melts were cooled under a load, which was chosen to bring six trial glasses near their measured densities. So fast a quench leaves more disorder than a real glass has, and the composition may really crystallise or unmix. VASP then calculated the cells in r²SCAN+rVV10 at one k-point, without spin. A cell counts as relaxed if no force is over 0.15 eV/Å. A learned potential proposes how the ions follow a strain or a field, and directions in which it slides are pinned. That can leave one cell's modulus a fifth too high. The moduli are Voigt's averages, an upper bound. Neighbours are counted within 0.4 Å of the sum of their covalent radii but not across four-membered rings, and their means are over the atoms. The mean bond length averages each kind of bond's median. The formation energy is from the elements' crystals and molecules, whose runs had their own cutoff and k-meshes, with no correction. The electrons' responses are plain r²SCAN's. The spectrum is of independent electrons on a finer mesh, with the empty bands raised by HSE06's shift. Tauc's line is fitted where α is 100,000 to 400,000 per cm. The index is at 1550 nm, from that spectrum alone. The index leaves out the defects' absorption, below the Tauc gap or under 0.25 eV in r²SCAN. A nearly gapless cell's index can be a fifth from the others'.", "check_against_measurements": {"summary": "Against measurements on chalcogenide films and glasses, this method's mean error, and its root-mean-square error in a change, were: density 3% low and 4% (32 cases, and 1 with no value); Young's modulus 14% low and 20% (32 cases); index 7% high and 11% (18 cases); dielectric constant κ 4% high and 24% (8 cases, and 2 with no value); Tauc gap 22% low and 29% (27 cases). Over amorphous materials of all sorts, they were 1% high and 2% for 50 bond lengths, and 1% high and 13% for 53 coordination numbers. Between like materials the Tauc gap did no better than predicting no change. There were too few cases to judge dielectric constant κ. No formation energy or thermal conductivity was compared.", "properties": {"density": {"bar": "met", "least_change_taken_as_resolved": "10%"}, "Young's modulus": {"bar": "missed, with an error in a change of 20%, against a bar of 13% and 44% for predicting no change", "least_change_taken_as_resolved": "22%"}, "refractive index": {"bar": "missed, with an error in a change of 11%, against a bar of 3.5% and 22% for predicting no change", "least_change_taken_as_resolved": "13%"}, "mean bond length": {"bar": "missed, with an error in a change of 2.7% among films, against a bar of 2% and 22% for predicting no change", "least_change_taken_as_resolved": "4%"}, "mean coordination number": {"bar": "missed, with an error in a change of 13% (15% among films), against a bar of 10% and 69% for predicting no change", "least_change_taken_as_resolved": "17%"}}, "failed": {"Tauc gap, between like materials": "an error in a change of 29%, against a bar of 9% and 24% for predicting no change"}}, "atoms_in_the_cell": {"Ge": 29, "S": 5, "Se": 66}, "density_g_per_cm3": 3.913, "youngs_modulus_gpa": 8.923, "mean_coordination": 2.58, "mean_bond_length_angstrom": 2.364, "formation_energy_ev_per_atom": -0.18, "static_dielectric_constant": 6.681, "refractive_index": 2.32, "tauc_gap_ev": 1.47, "bulk_modulus_gpa": 8.632, "shear_modulus_gpa": 3.36, "electronic_dielectric_constant": 5.225, "hse06_gap_between_levels_at_gamma_ev": 2.13, "failures": [], "structure_from_the_learned_potential": {"cubic_cell_side_angstrom": 14.645, "positions_angstrom": {"Ge": [[1.829, 1.472, 13.41], [0.81, 6.519, 10.203], [4.92, 12.34, 9.988], [11.272, 8.319, 6.367], [2.114, 3.704, 4.237], [7.327, 10.381, 11.531], [8.047, 6.02, 11.982], [2.372, 12.57, 5.445], [2.16, 7.858, 13.514], [13.211, 7.415, 12.906], [10.386, 6.587, 0.096], [13.45, 2.573, 4.772], [3.494, 0.451, 11.137], [6.308, 9.29, 9.496], [14.015, 13.319, 5.351], [10.416, 9.238, 2.74], [10.612, 0.867, 9.888], [14.021, 8.122, 3.479], [0.998, 4.3, 7.372], [10.653, 1.131, 2.905], [7.255, 1.211, 1.523], [11.025, 12.761, 3.419], [2.899, 8.794, 2.048], [13.113, 0.225, 12.388], [5.001, 14.34, 3.533], [4.075, 2.451, 1.305], [7.831, 6.185, 9.018], [9.495, 10.918, 8.676], [7.035, 0.611, 9.538]], "S": [[1.773, 1.878, 11.214], [6.031, 2.612, 0.261], [2.506, 3.258, 14.582], [3.009, 13.437, 9.762], [1.236, 9.389, 3.447]], "Se": [[3.467, 14.396, 13.409], [2.809, 5.862, 7.46], [5.207, 1.889, 10.389], [9.458, 11.259, 11.031], [3.564, 9.745, 13.167], [4.143, 10.213, 9.406], [13.228, 0.736, 6.238], [13.533, 4.397, 6.287], [14.477, 5.915, 2.834], [2.375, 2.634, 6.379], [11.483, 13.361, 13.21], [4.182, 14.108, 5.729], [7.514, 9.122, 13.56], [11.705, 13.573, 8.995], [7.625, 9.936, 7.614], [6.916, 13.63, 0.733], [10.684, 6.003, 6.683], [6.148, 12.456, 2.636], [9.763, 11.361, 1.896], [0.154, 4.323, 9.591], [0.986, 13.202, 3.62], [0.053, 8.791, 14.112], [12.403, 14.313, 2.233], [2.821, 10.676, 0.541], [0.74, 12.56, 7.16], [9.258, 7.42, 10.458], [12.252, 5.312, 0.885], [9.128, 7.396, 1.94], [8.687, 0.477, 11.219], [0.43, 2.537, 3.037], [12.637, 9.309, 2.001], [9.695, 9.442, 4.992], [11.353, 3.183, 3.834], [1.686, 7.707, 8.352], [13.77, 11.496, 11.249], [9.853, 13.035, 7.643], [9.423, 1.997, 1.061], [4.164, 3.978, 3.099], [13.594, 8.329, 5.832], [2.305, 6.065, 11.991], [12.325, 11.679, 5.063], [6.227, 7.277, 12.937], [10.077, 2.442, 8.18], [5.634, 7.095, 9.044], [11.44, 9.536, 8.417], [1.601, 6.02, 4.458], [13.295, 5.103, 13.439], [7.847, 1.866, 7.659], [13.118, 11.686, 13.482], [9.235, 4.853, 13.641], [14.599, 13.693, 10.926], [5.893, 12.238, 12.145], [12.093, 2.064, 11.309], [6.609, 1.412, 3.794], [5.185, 10.27, 4.7], [2.948, 6.777, 0.832], [3.299, 0.337, 2.001], [3.271, 10.435, 6.004], [9.449, 14.298, 4.296], [4.898, 8.411, 3.299], [8.356, 6.041, 6.708], [14.29, 1.137, 14.257], [13.492, 7.76, 10.596], [6.507, 13.205, 8.473], [11.069, 8.346, 13.324], [7.519, 4.305, 10.433]]}}, "structure_relaxed_by_dft": {"cubic_cell_side_angstrom": 14.696, "positions_angstrom": {"Ge": [[1.828, 1.479, 13.477], [0.892, 6.555, 10.217], [4.958, 12.374, 10.033], [11.33, 8.365, 6.37], [2.102, 3.722, 4.239], [7.421, 10.394, 11.532], [8.063, 6.046, 11.984], [2.348, 12.623, 5.481], [2.153, 7.928, 13.564], [13.3, 7.442, 12.888], [10.439, 6.639, 0.039], [13.503, 2.59, 4.751], [3.513, 0.413, 11.232], [6.37, 9.314, 9.52], [14.037, 13.39, 5.365], [10.467, 9.278, 2.75], [10.682, 0.832, 9.941], [14.08, 8.141, 3.467], [1.014, 4.295, 7.38], [10.682, 1.138, 2.906], [7.254, 1.205, 1.556], [11.071, 12.811, 3.444], [2.904, 8.872, 2.049], [13.136, 0.251, 12.441], [4.966, 14.39, 3.563], [4.07, 2.458, 1.328], [7.857, 6.186, 9.022], [9.587, 10.945, 8.702], [7.093, 0.558, 9.612]], "S": [[1.841, 1.9, 11.277], [6.029, 2.588, 0.264], [2.479, 3.267, 14.675], [3.016, 13.437, 9.866], [1.258, 9.398, 3.505]], "Se": [[3.435, 14.423, 13.507], [2.836, 5.847, 7.432], [5.288, 1.807, 10.545], [9.582, 11.24, 11.058], [3.522, 9.854, 13.23], [4.201, 10.237, 9.457], [13.191, 0.751, 6.203], [13.574, 4.356, 6.338], [14.522, 5.93, 2.812], [2.394, 2.624, 6.374], [11.489, 13.465, 13.291], [4.206, 14.104, 5.772], [7.573, 9.12, 13.561], [11.798, 13.613, 9.004], [7.724, 9.936, 7.656], [6.816, 13.699, 0.741], [10.781, 6.047, 6.743], [6.118, 12.517, 2.663], [9.786, 11.408, 1.947], [0.191, 4.369, 9.606], [0.962, 13.251, 3.637], [0.024, 8.793, 14.194], [12.439, 14.361, 2.242], [2.691, 10.744, 0.542], [0.714, 12.668, 7.196], [9.311, 7.412, 10.451], [12.314, 5.351, 0.786], [9.193, 7.448, 1.895], [8.772, 0.337, 11.247], [0.437, 2.544, 3.02], [12.684, 9.355, 2.015], [9.711, 9.438, 4.999], [11.431, 3.209, 3.759], [1.801, 7.723, 8.361], [13.749, 11.52, 11.406], [9.917, 13.074, 7.692], [9.418, 2.047, 1.104], [4.143, 4.038, 3.083], [13.65, 8.355, 5.818], [2.318, 6.105, 12.062], [12.373, 11.717, 5.078], [6.236, 7.326, 12.901], [10.091, 2.442, 8.29], [5.665, 7.13, 9.022], [11.546, 9.602, 8.405], [1.559, 6.034, 4.49], [13.289, 5.118, 13.366], [7.895, 1.8, 7.726], [13.087, 11.76, 13.62], [9.224, 4.915, 13.68], [14.622, 13.7, 11.037], [5.987, 12.263, 12.167], [12.125, 2.094, 11.348], [6.581, 1.416, 3.812], [5.177, 10.333, 4.794], [2.966, 6.855, 0.84], [3.24, 0.384, 2.082], [3.225, 10.487, 6.052], [9.476, 14.349, 4.3], [4.892, 8.512, 3.325], [8.452, 6.025, 6.729], [14.322, 1.195, 14.287], [13.619, 7.81, 10.575], [6.503, 13.261, 8.479], [11.139, 8.364, 13.279], [7.501, 4.314, 10.455]]}}, "run_times": ["melt and quench on a learned NEP in LAMMPS, and an anneal on PET-MAD-S 1.6, 6 runs (100 atoms): 999 to 1,063 s each on 4 vCPUs (AMD EPYC).", "r²SCAN+rVV10 relaxation in VASP, 6 runs (100 atoms): 476 to 1,883 s each on 16 vCPUs (AMD EPYC).", "r²SCAN response to a field in VASP, 4 runs (100 atoms): 1,614 to 2,347 s each on 16 vCPUs (AMD EPYC).", "r²SCAN+rVV10 force constants in VASP, 4 runs (100 atoms): 649 to 1,145 s each on 16 vCPUs (AMD EPYC).", "r²SCAN+rVV10 elastic constants in VASP, 5 runs (100 atoms): 939 to 1,310 s each on 16 vCPUs (AMD EPYC, Intel Xeon).", "HSE06 levels in VASP, 4 runs (100 atoms): 203 to 242 s each on 16 vCPUs (AMD EPYC).", "r²SCAN optical spectrum in VASP, 4 runs (100 atoms): 813 to 1,081 s each on 16 vCPUs (AMD EPYC).", "r²SCAN+rVV10 elastic constants in VASP, with no result: 1,429 s on 16 vCPUs (AMD EPYC)."]}